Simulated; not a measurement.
{"formula": "MgBi2", "space_group": "Cmcm", "property": "orbital make-up of the electronic states", "method": {"name": "r²SCAN+rVV10, with Löwdin's projections of the states", "program": "our DFT code", "known_error": "In our tests on 61 crystals, our DFT code and VASP agreed within 0.05 eV on a centre and 1 point on a share nine times in ten, but another choice of orbitals often changes a share by 10 to 60% of itself, and typically moves a centre by 0.1 eV, or by 0.3 for an early metal's d and 0.7 for a metal's p."}, "notes": ["Our DFT code projects the states on free atoms' orbitals, made orthogonal by Löwdin's method, and our own script averages over energy, so counts and shares are approximate.", "A shell's centre is the mean energy of the middle 80% of its filled states, over all its element's atoms, and its marks are the means around their 10% and 90% points. Its count includes its share of the bonds, so a formally empty shell has one too.", "Energies are from the Fermi level, and states are counted down to −17 eV. A shell may have gaps between its marks, so its centre is a mean and needn't be a level. Weight in a distant band can pull a mark far out, and the centre too.", "Densities of states are of both spins, and are converged to about 5%, except beside narrow peaks and in dips. Those at the Fermi level are averaged over about 0.1 eV, so beside a steep edge they take in its tail.", "The rest of the states lies in shells that aren't named, such as most elements' outer s, or in no orbital, as between the atoms. Most metals' empty p shells aren't projected on, so their neighbours' counts and shares take in part of that weight.", "These states are calculated without spin–orbit coupling, which would split Bi 6p."], "caution": "The crystal's structure or ground state is in some doubt; see the notes after the results.", "structure": {"cell": {"a": 3.447, "b": 17.556, "c": 5.54}, "sites": [["Mg", "4c", 0, 0.0612, 0.25], ["Bi", "4c", 0, 0.4143, 0.25], ["Bi", "4c", 0, 0.7078, 0.25]], "relaxed_in": "r²SCAN+rVV10", "starting_structure": "a calculated one from the Alexandria database"}, "values": {"filled_shells": {"Bi 6s": {"electrons_per_atom": 1.9, "centre_eV": -11.1, "lower_mark_eV": -12.5, "upper_mark_eV": -6.5}, "Bi 6p": {"electrons_per_atom": 3.6, "centre_eV": -2.89, "lower_mark_eV": -6.1, "upper_mark_eV": -0.7}}, "states_at_the_fermi_level_per_eV_per_atom": 0.46, "mean_states_per_eV_per_atom_in_ranges_from_the_fermi_level": {"−1.5 to 0 eV": 0.44, "−0.3 to 0 eV": 0.41, "0 to 0.3 eV": 0.53, "0 to 1.5 eV": 0.54}, "shares_at_the_fermi_level_percent": {"Bi 6p": 81, "Bi 6s": 3, "the rest": 16}, "states_at_the_fermi_level_per_eV_per_atom_of_its_element": {"Bi 6s": 0.02, "Bi 6p": 0.56}}, "ground_state": {"method": "r²SCAN+rVV10", "program": "our DFT code", "energy_above_hull_meV_per_atom": 137, "magnetic_order": "none"}, "notes_on_the_results": {"notes": ["Within 1.5 eV of the Fermi level the density of states, per eV and atom and averaged over about 0.1 eV, is highest (0.68) at the upper end of that range. Within 1.5 eV of the Fermi level it is lowest (0.33) at −0.60 eV.", "The remaining notes are on the crystal's structure and ground state.", "Another structure of this formula, one from the Materials Project in space group C2/m, lies 26 meV per atom below the crystal."]}, "run_times": {"this_property": ["Our DFT code, r²SCAN+rVV10 single point with density of states (6 atoms, 847 k-points, 4,332-point k-mesh for the density of states): 33 s on 16 vCPUs (AMD EPYC)."]}}